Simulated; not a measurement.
{"formula": "Zr3N4", "space_group": "I-43d", "property": "an insulator's quasiparticle gap, with spin–orbit coupling", "method": {"name": "G₀W₀ with spin–orbit coupling, starting from the crystal as relaxed in r²SCAN", "program": "dft", "run_in": "G₀W₀ with spin–orbit coupling", "as_run": ["G₀W₀ from r²SCAN, by the DFT code, on the structure that r²SCAN relaxed in the DFT code, with the screening's full dependence on frequency and without phonons. Each band edge is then moved as spin–orbit coupling moves it in r²SCAN."], "by_quantity": ["band gap, least direct gap: G₀W₀ from r²SCAN, plus r²SCAN's shift by spin–orbit coupling"], "in_general": "One step of many-body perturbation theory corrects the band edges, usually r²SCAN's. With elements beyond Ni, each then moves as spin–orbit coupling moves it in r²SCAN. Excitons and phonons are left out. On 23 heavy-atom crystals it missed measured gaps by 0.2 eV on average and 0.9 at worst, mostly too wide. Beyond those, CsF's was 0.8 too narrow. Copper's filled d levels make gaps about 1 eV too narrow, probably partly because our basis is incomplete. The DFT code calculates the quasiparticle levels, and r²SCAN's with and without the coupling. Our own scripts extrapolate the first in plane waves and k-points, interpolate them onto the crystal's denser bands, and add the coupling's effect.", "caveats": ["No parameter was fitted to measurement, but r²SCAN is G₀W₀'s usual start here because it came nearest to measured gaps in tests, which may have included this crystal."]}, "notes": ["G₀W₀ from r²SCAN, by the DFT code, on the structure that r²SCAN relaxed in the DFT code, with the screening's full dependence on frequency and without phonons. Each band edge is then moved as spin–orbit coupling moves it in r²SCAN."], "structure": {"cell": {"a": 6.776}, "sites": [["Zr", "12a", 0.375, 0, 0.25], ["N", "16c", 0.0647, 0.0647, 0.0647]], "relaxed_in": "r²SCAN", "starting_structure": "a measured one from the Crystallography Open Database"}, "values": {"band_gap_by_G₀W₀_plus_r²SCAN's_shift_by_spin–orbit_coupling_in_eV": 1.45, "least_direct_gap_by_G₀W₀_plus_r²SCAN's_shift_by_spin–orbit_coupling_in_eV": 1.45, "excess_of_the_least_direct_gap_over_the_band_gap_by_G₀W₀_plus_r²SCAN's_shift_by_spin–orbit_coupling_in_eV": 0}, "notes_on_the_results": {"notes": ["Band gap in G₀W₀, with spin–orbit coupling: 1.45 eV, direct, at Γ. Without the coupling the band gap is 1.47 eV. The steps and the error that follow are of that gap.", "In r²SCAN, G₀W₀'s two edge states lie 1.01 eV apart. With bare exact exchange in place of r²SCAN's exchange and correlation they would lie 8.3 eV apart, so screening takes back 6.8 eV. The quasiparticles' weights Z are 0.77 at the top and 0.80 at the bottom.", "Convergence: 125 k-points, with the screening and the empty bands cut off at 100 eV, give an unconverged 1.13 eV. Extrapolating the mesh, from 64 and 125 points, changes that by 0.00 eV. Extrapolating the basis, by runs with harder PAW files and cutoffs of up to 260 eV on a coarser mesh, and by a remainder that is fitted to higher cutoffs in small cells, changes it by +0.35 eV. The numerical error is about ±0.07 eV, mostly from the basis."], "on_the_method": {"caveats": ["The numerical error is about ±0.07 eV, mostly from the basis."], "uncertainty_of_the_calculation": {"band gap": "0.07 eV"}}}, "run_times": {"this_calculation": ["G₀W₀@r²SCAN quasiparticle energies with their ground state, 5 runs (14 atoms): from 10 s (2×2×2 k-mesh, 436 bands, 105 eV screening cutoff) to 79 s (2×2×2 k-mesh, 1,537 bands, 260 eV screening cutoff) on 4 vCPUs (AMD EPYC), summing to 3.1 min.", "G₀W₀@r²SCAN quasiparticle energies with their ground state (14 atoms, 5×5×5 k-mesh, 409 bands, 100 eV screening cutoff): 25 s on 16 vCPUs (Intel Xeon).", "r²SCAN single point with band energies (14 atoms, 4×4×4 k-mesh, bands at 13 k-points): 6 s on 4 vCPUs (AMD EPYC).", "r²SCAN+SOC single point with band energies (14 atoms, 4×4×4 k-mesh, with a search for the band edges over many further k-points): 6 s on 16 vCPUs (AMD EPYC).", "Together these used 21 vCPU-minutes."]}}